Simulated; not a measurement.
{"formula": "Sb2XeF14", "space_group": "P-1", "property": "effective masses", "method": {"name": "r²SCAN+rVV10 without spin–orbit coupling or phonons, as the bare bands' conductivity masses, averaged over each edge's carriers at 300 K", "program": "The DFT code and BoltzTraP2 26.3.1"}, "notes": ["A carrier's mass is the harmonic mean over directions.", "The distance to the next band is the least at one k-point, among the states within 0.1 eV of the edge.", "A density-of-states mass gives the effective density of states at 300 K, and can lie under the conductivity mass where a band isn't parabolic.", "Spin–orbit coupling on its heavy atoms can change the masses markedly.", "Values are capped at 50 mₑ. A heavier mass is only rough, and the interpolation's noise can make it far too light.", "Coordinates of k are in the reciprocal axes of the conventional cell.", "The remaining notes are on the crystal's structure and ground state.", "In a crystal of molecules, the gap in r²SCAN+rVV10 was typically 35 to 45% narrower than by G₀W₀ in our tests."], "caution": "Some of these results are doubtful; see the notes after them.", "values": {"electron_mass_mₑ": 13, "electron_masses_by_direction_mₑ": {"at 18° from [11−1]": 8.9, "at 18° from the normal to the bc plane": 11, "at 18° from c": 26}, "electron_density_of_states_mass_mₑ": 8.4, "effective_density_of_conduction_states_at_300_K_per_cm3": 6.1e+20, "conduction_bottom_at": "zone-boundary point k = (0.5, 0, −0.5)", "distance_to_the_next_conduction_band_eV": 0.05, "hole_mass_mₑ": 39, "hole_masses_by_direction_mₑ": {"at 12° from [011]": 27, "at 18° from [01−1]": 39, "at 10° from the normal to the bc plane": "over 50"}, "hole_density_of_states_mass_mₑ": 19, "effective_density_of_valence_states_at_300_K_per_cm3": 2.1e+21, "valence_top_at": "zone-boundary point k = (0.5, 0, 0)", "distance_to_the_next_valence_band_eV": 0.0}, "structure": {"cell": {"a": 7.822, "b": 8.051, "c": 9.302, "alpha": 68.31, "beta": 87.85, "gamma": 65.14}, "sites": [["Sb", "2i", 0.0094, 0.1727, 0.2082], ["Sb", "2i", 0.3063, 0.1187, 0.7293], ["Xe", "2i", 0.3121, 0.5431, 0.2526], ["F", "2i", 0.0864, 0.2673, 0.801], ["F", "2i", 0.1317, 0.9721, 0.1319], ["F", "2i", 0.1585, 0.3056, 0.1223], ["F", "2i", 0.1595, 0.011, 0.4017], ["F", "2i", 0.1664, 0.6875, 0.9827], ["F", "2i", 0.1629, 0.9621, 0.7132], ["F", "2i", 0.1498, 0.6349, 0.7211], ["F", "2i", 0.1885, 0.2867, 0.5231], ["F", "2i", 0.2066, 0.6411, 0.4097], ["F", "2i", 0.3958, 0.9311, 0.9336], ["F", "2i", 0.4356, 0.2654, 0.7381], ["F", "2i", 0.4888, 0.3971, 0.1472], ["F", "2i", 0.5028, 0.9532, 0.6557], ["F", "2i", 0.4898, 0.6305, 0.5837]], "relaxed_in": "r²SCAN+rVV10", "starting_structure": "a measured one from the Crystallography Open Database"}, "ground_state": {"method": "r²SCAN+rVV10", "program": "dft", "energy_above_hull_meV_per_atom": 12, "magnetic_order": "none"}, "notes_on_the_results": {"notes": ["Holes, whose edge lies at the zone-boundary point k = (0.5, 0, 0): 26.9 mₑ at 12° from [011], 38.9 at 18° from [01−1] and 72 at 10° from the normal to the bc plane, with a harmonic mean of 39.1. Their density-of-states mass, with all bands and valleys, is 19.2 mₑ. At the edge's own wavevector, the next band lies 0.10 eV lower. Among the states within 0.1 eV of the edge, that vertical distance falls to zero.", "HSE06 puts the valence top at zone-boundary point k = (0, 0, 0.5), so the holes' masses may differ from these.", "The interpolation failed our checks on a uniform k-mesh of 120 points, so these masses are from one of 336, with any finer points near the band edges.", "The remaining notes are on the crystal's structure and ground state.", "Its volume ends 9% smaller than in the measured structure from which it began. The calculation leaves out thermal and zero-point expansion."], "on_the_method": {"known_error": "We have no test on crystals of molecules or on bands as narrow as its electrons' and holes', whose masses depend strongly on the functional, and whose real carriers often hop as small polarons."}}, "run_times": {"this_property": ["r²SCAN+rVV10 single point with band energies, 10 runs (34 atoms, 3×3×3 k-mesh): from 12 s (bands at 62 k-points) to 2.3 min (bands at 320 k-points) on 16 vCPUs, summing to 9.3 min.", "BoltzTraP2, band interpolation and Boltzmann transport, 2 runs (34 atoms, 5 bands): 3 s (154 irreducible k-points) and 19 s (956 irreducible k-points) on 4 vCPUs (AMD EPYC).", "Together these used 2.5 vCPU-hours."]}}